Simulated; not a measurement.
{"formula": "Ti6IrGa", "space_group": "Pm-3", "property": "electric field gradients and quadrupole couplings", "method": {"name": "r²SCAN", "program": "dft", "known_error": "In our tests on 74 crystals, none a known magnet or with a U, 83 quadrupole couplings lay typically 10% from the measured ones, but small ones can be far off, and in four salts with nearly degenerate d orbitals Fe's Mössbauer splittings were mostly 1.6 to 3 times too large."}, "notes": ["The gradients are for atoms at rest. Vzz is the tensor's principal value of largest size. A coupling is the size of eQVzz/h, for the isotope's tabulated quadrupole moment Q (Stone, IAEA, INDC(NDS)-0833, 2021).", "Spin–orbit coupling is left out, which can move the gradients at and beside Ir. In our tests it moved some heavy elements' by next to nothing, and Bi's in Bi₂Se₃ by over half.", "The gradients are those of the magnetic state, whose order, uneven filling of the orbitals or slight distortion can give a site a gradient or an asymmetry that the structure's symmetry forbids. Where it makes a site's atoms differ, the largest is given. An NQR line leaves out the hyperfine field of that order, which would split it.", "The remaining notes are on the crystal's structure and ground state.", "r²SCAN can give a metal moments that are too large, or that the real one lacks, and can choose the wrong order."], "caution": "Some of these results are doubtful; see the notes after them.", "structure": {"cell": {"a": 5.035}, "sites": [["Ti", "6f", 0.2493, 0, 0.5], ["Ir", "1a", 0, 0, 0], ["Ga", "1b", 0.5, 0.5, 0.5]], "relaxed_in": "r²SCAN", "starting_structure": "a calculated one from the Open Quantum Materials Database"}, "values": {"sites": {"Ti": {"Vzz_1e21_V_per_m2": -4.59, "asymmetry": 0.96, "Vzz_axis": "along ⟨100⟩", "isotope": "49Ti", "quadrupole_coupling_size_MHz": 27.4, "highest_NQR_line_MHz": 5.29}, "Ir": {"Vzz_1e21_V_per_m2": 0.0}, "Ga": {"Vzz_1e21_V_per_m2": 0.0}}}, "ground_state": {"method": "r²SCAN", "program": "dft", "energy_above_hull_meV_per_atom": 9, "magnetic_order": "ferromagnetic", "kind_of_order_is_decided_in_this_method": false}, "notes_on_the_results": {"notes": ["Where the asymmetry is near 1, Vzz's sign and axis say little.", "The remaining notes are on the crystal's structure and ground state.", "The magnetic order is undecided, since the lowest states are too close to rank with confidence."]}, "run_times": {"this_property": ["r²SCAN single point with electric field gradients, 2 runs (8 atoms, spin-polarised): 29 s (1,458 k-points) and 53 s (3,456 k-points) on 16 vCPUs (AMD EPYC)."]}}